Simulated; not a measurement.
{"material": "amorphous Si₄₇La₃₆Sr₉Ti₈ oxide", "family": "silicate, aluminate and oxynitride glasses", "design": {"Al": 0, "Mg": 0, "Sr": 9, "La": 36, "Y": 0, "Sc": 0, "Ta": 0, "Ti": 8, "nitrogen": 0}, "nominal_atomic_percent": {"Si": 17.22, "La": 13.19, "Sr": 3.3, "Ti": 2.93, "O": 63.37}, "method": "A learned potential (a NEP fitted to r²SCAN) cooled 16 melts of about 400 atoms from 3638 K at 7 K/ps in LAMMPS. Anions were kept from pairing in the melts, and any percentage of N in the name is of the anions. The densities and neighbours are the potential's, at 300 K, over the 16 that stayed amorphous. The mean coordination counts the anions around a cation, which lie within 3.2 Å of La, 2.1 Å of Si, 3.3 Å of Sr and 2.55 Å of Ti. The neighbours are counted in the same way. The rest are means over small cells, which the potential quenched faster. r²SCAN in the DFT code relaxed the atoms without spin, in a cell whose volume the potential had set, and HSE06 was run on the result. A gap lies between a cell's highest filled and lowest empty levels at Γ, so tail and defect states count. The formation energy is from the elements' crystals and O₂ and N₂ molecules, with no correction. The quench is many orders of magnitude faster than any real melt's, and the glass has no hydrogen or pores, so a deposited film may be denser or lighter. This composition may crystallise or unmix when it is really melted.", "check_against_measurements": {"summary": "This method's density was compared with 56 measurements on bulk silicate, aluminate and oxynitride glasses, of which 23 were new after the potential's last refit. It was 4% low on average and 11% low at worst, in the only glass with Ta, and a change between two glasses was off by 3.7% (root mean square). Only one glass had Ti, and every one with nitrogen also had Mg, Sr, Sc, Y or La. The number density is the same quantity over the known mean mass, so it has the same errors. No deposited film was compared, and nor was any gap, formation energy or coordination number.", "properties": {"density": {"bar": "met", "least_change_taken_as_resolved": "8%"}, "number density": {"bar": "met", "least_change_taken_as_resolved": "8%"}}}, "density_g_per_cm3": {"mean": 4.233, "standard_error": 0.014}, "atoms_per_nm3": {"mean": 67.827, "standard_error": 0.177}, "mean_coordination": {"mean": 5.569, "standard_error": 0.016}, "formation_energy_ev_per_atom": {"mean": -3.299, "standard_error": 0.008}, "r2scan_gap_ev": {"mean": 3.872, "standard_error": 0.082}, "hse06_gap_ev": {"mean": 5.218, "standard_error": 0.087}, "each_glass_density_g_per_cm3": [4.28, 4.287, 4.139, 4.268, 4.324, 4.2, 4.255, 4.222, 4.26, 4.119, 4.177, 4.222, 4.267, 4.241, 4.204, 4.263], "neighbours": {"La": {"O": {"number": 7.262, "distance_angstrom": 2.568}}, "Si": {"O": {"number": 4.0, "distance_angstrom": 1.636}}, "Sr": {"O": {"number": 7.412, "distance_angstrom": 2.691}}, "Ti": {"O": {"number": 5.091, "distance_angstrom": 1.941}}}, "small_cells": {"asked": 6, "relaxed": 6, "with_hse06": 6, "whose_relaxation_ended_early": 0, "with_crystalline_order": 0}, "run_times": ["a learned potential's quench at 7 K/ps in LAMMPS, 4 melts to a run, 4 runs (398 to 401 atoms): 3,347 to 3,734 s each on 4 vCPUs (AMD EPYC).", "a learned potential's quench of 6 small cells in LAMMPS (79 atoms): 203 s on 4 vCPUs (AMD EPYC).", "r²SCAN relaxation, 6 runs (77 to 82 atoms): 33 to 151 s each on 16 vCPUs (AMD EPYC, Intel Xeon).", "r²SCAN single point, 6 runs (77 to 82 atoms): 8 to 11 s each on 16 vCPUs (AMD EPYC, Intel Xeon).", "HSE06 single point, 6 runs (77 to 82 atoms): 24 to 38 s each on 16 vCPUs (AMD EPYC, Intel Xeon)."]}